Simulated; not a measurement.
{"series": "The resistivity of foreign atoms between the sites of Pt2Al3", "what_changes": "the foreign element", "about": "These values are gathered from the members' own records, and the series may have further members that aren't given here. A pair of members is compared in the methods that have both. The methods disagree on it if two put it in opposite orders, each by more than any stated margin, and it's otherwise too close to tell if one is within that margin. Signs are counted likewise. A percentage is null where the mean size is within the margin. Agreement between methods doesn't show that they're right.", "quantities": [{"quantity": "the added resistivity in the dilute limit, in µΩ·cm per at.%, as a mean over directions", "methods_and_checks": ["The cold residual resistivity of a lone relaxed defect, by plane-wave PAW DFT, with no spin–orbit coupling. This method passed its lab check on elemental metals. The main method differed from the measured residual resistivities of 67 solutes and vacancies, in 12 elemental metals, by 30% on average, where our limit for passing is 35%. The 6 vacancies were off by a factor of 1.6 on average (5 too high), and the 12 solutes in cobalt by a factor of 1.6 on average (11 too low). The worst was a magnetic solute, too low by a factor of 4.9 in r²SCAN, but within a quarter in three other functionals. The main method differed from 6 less certain values, among them Ru's only two, by a factor of 2.3 on average. We found no measurement for Rh, Ir or a compound."], "members": [{"member": "C", "r²SCAN": 46.2, "PBEsol": 44.9, "RPBE": 45.2, "LAK": 46.8}, {"member": "N as an extra atom that has pushed Pt off its site", "note": "A host atom has moved 3.05 Å from its site, so the method is less reliable for it. Spin–orbit coupling, which these values lack, raises the small cell's by 17%.", "r²SCAN": 43.8, "PBEsol": 42.6, "RPBE": 42.3, "LAK": 44.6}, {"member": "O as an extra atom that has pushed Pt off its site", "note": "A host atom has moved 3.01 Å from its site, so the method is less reliable for it. Spin–orbit coupling, which these values lack, raises the small cell's by 20%.", "r²SCAN": 35.4, "PBEsol": 34.6, "RPBE": 34.3, "LAK": 36.0}, {"member": "Cl begun between the sites, with a host atom displaced", "note": "A host atom has moved 3.08 Å from its site, so the name says only how the defect began, and the method is less reliable for it. Spin–orbit coupling, which these values lack, raises the small cell's by 17%.", "r²SCAN": 43.0, "PBEsol": 41.9, "RPBE": 40.9, "LAK": 43.7}], "agreement": {"margin": 0.1, "all methods": {"on_each_member's_sign": {"agree": 4, "disagree": 0}, "on_each_pair's_order": {"agree": 6, "disagree": 0}}, "PBEsol against r²SCAN": {"on_each_member's_sign": {"agree": 4, "disagree": 0}, "on_each_pair's_order": {"agree": 6, "disagree": 0}, "mean_difference": -1.1, "mean_absolute_difference_as_percent_of_the_mean_size": 2.6, "mean_absolute_difference_in_changes_between_members_as_percent_of_their_mean_size": 4.8}, "RPBE against r²SCAN": {"on_each_member's_sign": {"agree": 4, "disagree": 0}, "on_each_pair's_order": {"agree": 6, "disagree": 0}, "mean_difference": -1.43, "mean_absolute_difference_as_percent_of_the_mean_size": 3.4, "mean_absolute_difference_in_changes_between_members_as_percent_of_their_mean_size": 11.1}, "LAK against r²SCAN": {"on_each_member's_sign": {"agree": 4, "disagree": 0}, "on_each_pair's_order": {"agree": 6, "disagree": 0}, "mean_difference": 0.675, "mean_absolute_difference_as_percent_of_the_mean_size": 1.6, "mean_absolute_difference_in_changes_between_members_as_percent_of_their_mean_size": 2.1}}}]}